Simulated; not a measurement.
{"formula": "MnVSbO6", "space_group": "Pbcn", "property": "electric field gradients and quadrupole couplings", "method": {"name": "r²SCAN+U (U = 1.7 eV on Mn and 1 eV on V)", "program": "dft", "known_error": "In our tests on 74 crystals, none a known magnet or with a U, 83 quadrupole couplings lay typically 10% from the measured ones, but small ones can be far off, and in four salts with nearly degenerate d orbitals Fe's Mössbauer splittings were mostly 1.6 to 3 times too large."}, "notes": ["The gradients are for atoms at rest. Vzz is the tensor's principal value of largest size. A coupling is the size of eQVzz/h, for the isotope's tabulated quadrupole moment Q (Stone, IAEA, INDC(NDS)-0833, 2021). A site's number counts its element's sites in the structure's order.", "Spin–orbit coupling is left out, which can move the gradients at and beside Sb. In our tests it moved some heavy elements' by next to nothing, and Bi's in Bi₂Se₃ by over half.", "The gradients are those of the magnetic state, whose order, uneven filling of the orbitals or slight distortion can give a site a gradient or an asymmetry that the structure's symmetry forbids. Where it makes a site's atoms differ, the largest is given. An NQR line leaves out the hyperfine field of that order, which would split it.", "The remaining notes are on the crystal's structure and ground state.", "In our tests on oxides of divalent Mn or Ni, the gap in r²SCAN with a U was mostly too narrow, by up to 1.8 eV.", "r²SCAN+U can choose the wrong magnetic order, or give one to a crystal that really has none."], "caution": "Some of these results are doubtful; see the notes after them.", "values": {"sites": {"Mn": {"Vzz_1e21_V_per_m2": -1.31, "asymmetry": 0.13, "isotope": "55Mn", "quadrupole_coupling_size_MHz": 10.4, "highest_NQR_line_MHz": 3.12}, "V": {"Vzz_1e21_V_per_m2": 4.49, "asymmetry": 0.13, "isotope": "51V", "quadrupole_coupling_size_MHz": 5.65, "highest_NQR_line_MHz": 1.21}, "Sb": {"Vzz_1e21_V_per_m2": -4.06, "asymmetry": 0.6, "Vzz_axis": "at 46° to its shortest bond (to O)", "isotope": "121Sb", "quadrupole_coupling_size_MHz": 53.4, "highest_NQR_line_MHz": 15.1}, "O1": {"Vzz_1e21_V_per_m2": -8.1, "asymmetry": 0.6, "isotope": "17O", "quadrupole_coupling_size_MHz": 5.01, "highest_NQR_line_MHz": 1.42}, "O2": {"Vzz_1e21_V_per_m2": 10.8, "asymmetry": 0.97, "isotope": "17O", "quadrupole_coupling_size_MHz": 6.66, "highest_NQR_line_MHz": 1.77}, "O3": {"Vzz_1e21_V_per_m2": -2.78, "asymmetry": 0.5, "isotope": "17O", "quadrupole_coupling_size_MHz": 1.72, "highest_NQR_line_MHz": 0.493}}}, "structure": {"cell": {"a": 4.658, "b": 17.191, "c": 4.96}, "sites": [["Mn", "4c", 0, 0.0583, 0.25], ["V", "4c", 0, 0.3983, 0.25], ["Sb", "4c", 0, 0.7184, 0.25], ["O", "8d", 0.204, 0.3673, 0.5573], ["O", "8d", 0.2453, 0.2947, 0.0752], ["O", "8d", 0.2485, 0.4571, 0.1111]], "relaxed_in": "r²SCAN+U (U = 1.7 eV on Mn and 1 eV on V)", "starting_structure": "a measured one from the Crystallography Open Database"}, "ground_state": {"method": "r²SCAN+U", "program": "dft", "energy_above_hull_meV_per_atom": 0, "magnetic_order": "ferromagnetic", "kind_of_order_is_decided_in_this_method": false}, "notes_on_the_results": {"notes": ["By Löwdin's projections, Sb's p orbital along the axis of Vzz holds 0.59 electrons, and the two across it 0.58 each on average. These counts move charge from anions to cations, so they compare only between sites with like neighbours, and to about 0.03 electron. In our tests an imbalance of under 0.2 electron followed the gradient poorly.", "Where the asymmetry is near 1, Vzz's sign and axis say little.", "The remaining notes are on the crystal's structure and ground state.", "The magnetic order is undecided, since the lowest states are too close to rank with confidence."]}, "run_times": {"this_property": ["r²SCAN+U single point with electric field gradients (36 atoms, 112 k-points, spin-polarised): 65 s on 16 vCPUs (AMD EPYC).", "r²SCAN+U single point (36 atoms, 112 k-points, spin-polarised): 72 s on 16 vCPUs (AMD EPYC).", "Together these used 37 vCPU-minutes."]}}